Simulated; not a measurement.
{"formula": "Ti3RuS6", "space_group": "R-3", "property": "Bader charges", "method": {"name": "r²SCAN, with Bader's analysis of the density", "program": "our DFT code", "known_error": "In our tests on over 100 crystals, our DFT code's and VASP's mean charges of an element differed by 0.01 e in the median, and by about 0.3 e at most, in perchlorates, where our DFT code's match a calculation with all the electrons."}, "notes": ["A Bader charge is not an oxidation state: in a salt it's usually smaller, and in an alloy it also counts how the atoms share the space.", "Our own script averages the atoms' charges, and gives any maximum of the density on a bond between two like atoms of a non-metal or metalloid to those atoms.", "Electrons between the atoms, as in an electride, count as an atom's unless the density has a maximum there."], "structure": {"cell": {"a": 5.887, "c": 17.064}, "sites": [["Ti", "3a", 0, 0, 0], ["Ti", "6c", 0, 0, 0.3296], ["Ru", "3b", 0, 0, 0.5], ["S", "18f", 0.0024, 0.3388, 0.2485]], "relaxed_in": "r²SCAN", "starting_structure": "a calculated one from the Alexandria database"}, "values": {"mean_charges_e": {"Ti": 1.74, "Ru": 0.66, "S": -0.98}, "mean_basin_volumes_Å3": {"Ti": 9.0, "Ru": 13.9, "S": 21.7}}, "ground_state": {"method": "r²SCAN", "program": "our DFT code", "energy_above_hull_meV_per_atom": 0, "magnetic_order": "none"}, "run_times": {"this_property": ["Our DFT code, r²SCAN single point with Bader charges (10 atoms, 648 k-points): 12 s on 16 vCPUs (AMD EPYC)."]}}